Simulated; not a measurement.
{"formula": "Co2HfIn", "space_group": "P4/mmm", "property": "magnetic ground state among collinear orders", "method": {"name": "r²SCAN", "program": "dft", "known_error": "On metals of V to Ni other than oxides and halides in our tests, it told rightly whether a magnet has a net moment or is an antiferromagnet in 82 of 96, made strong magnets' net moments 14% too large on average, and gave moments to 13 of 22 that have no magnetic order. Its competing phases and elements may have used any of our builds. Put on one zero, their energies agreed within 0.13 meV per atom in nine of ten, but about one magnetic run in fifty ended in another state."}, "notes": ["The moments are spins alone, and a site's is that within a sphere whose radius is about 0.4 of its atom's shortest bond.", "The values with spin–orbit coupling rest on a further run, with no atom moved and the spins started along c. All the others leave it out.", "r²SCAN puts the magnetic metals Cr, Fe and Co too low in energy beside many of their compounds, so one that has been made can seem unstable, most of all where that element is among its competing phases.", "Plain r²SCAN's moments in the antiferromagnetic metals that we tested were about right where the measured ones are large, but 1 to 2 μB too high where those are about 2 μB or less. Plain r²SCAN also gives moments, small or large, to many metals that have no magnetic order."], "caution": "Some of these results are doubtful; see the notes after them.", "values": {"magnetic_order": "antiferromagnetic", "kind_of_order_is_decided_in_this_method": true, "net_moment_μB_per_formula_unit": 0.0, "site_moments_μB": {"Co": [1.36, -1.36]}, "with_spin_orbit": {"sizes_of_spin_moments_μB": {"Co": 1.35}}, "without_it_on_the_same_k_points": {"sizes_of_spin_moments_μB": {"Co": 1.35}}, "list_of_orders": [{"order": "the ground state's order (spins opposed in all of the Co–Co pairs at 2.97 Å, none at 3.16 Å and none at 3.25 Å)", "energy_meV_per_magnetic_atom": -26}, {"order": "spins opposed in all of the Co–Co pairs at 2.97 Å, none at 3.16 Å and all at 3.25 Å", "energy_meV_per_magnetic_atom": -1.7}, {"order": "parallel spins", "energy_meV_per_magnetic_atom": 0}, {"order": "spins opposed in none of the Co–Co pairs at 2.97 Å, half at 3.16 Å and none at 3.25 Å", "energy_meV_per_magnetic_atom": 14.4}]}, "structure": {"cell": {"a": 3.159, "c": 6.28}, "sites": [["Co", "2g", 0, 0, 0.2365], ["Hf", "1c", 0.5, 0.5, 0], ["In", "1d", 0.5, 0.5, 0.5]], "relaxed_in": "r²SCAN", "starting_structure": "a calculated one from the Alexandria database"}, "ground_state": {"method": "r²SCAN", "program": "dft", "energy_above_hull_meV_per_atom": 92}, "notes_on_the_results": {"notes": ["By their coarse meshes of k-points, the list's energies can be several meV off.", "The crystal lies 92 meV per atom above another structure of this formula, one from the Materials Project in space group Fm-3m.", "Spins are opposed in all of the Co–Co pairs at 2.97 Å and in none at 3.16 Å. The spins form (001) layers 3.0 to 3.3 Å apart, two up and two down.", "This is the lowest state found from 13 collinear starts. The list's distances and energies, per Co, are from rougher runs with fewer k-points, on the structure relaxed from parallel spins. With the two compared states relaxed and with the full k-points, this state lies 30 meV per Co below parallel spins. The list leaves out further states, from +42 up."]}}